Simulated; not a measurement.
{"series": "H2O* + O* → 2 OH* on CsCl-type RuSi(110)", "what_changes": "the layer that covers the face", "about": "These values are gathered from the members' own records, and the series may have further members that aren't given here. A pair of members is compared in the methods that have both. The methods disagree on it if two put it in opposite orders, each by more than any stated margin, and it's otherwise too close to tell if one is within that margin. Signs are counted likewise. A percentage is null where the mean size is within the margin. Agreement between methods doesn't show that they're right.", "quantities": [{"quantity": "the top above the reactants, in eV", "methods_and_checks": ["Plane-wave PAW DFT. rev-vdW-DF2 made the structures and vibrations, from starts that learned potentials proposed, and r²SCAN+rVV10, optB88-vdW and RPBE are single points on those structures. optB88-vdW is close kin to rev-vdW-DF2, so their agreement shows little. RPBE has no dispersion, so it binds large fragments too weakly, to the slab and to each other. A star marks what is adsorbed. Energies are electronic, with no zero-point energy unless they say so. PET-MAD ran with D3 dispersion. A covered cell keeps its whole layer, and no barrier to getting through that is counted. Against 15 barriers of small molecules on Ru, Rh, Ir and NiAl, derived from measurements (three are those of functionals that match molecular beams, one of them RPBE), the mean absolute error was 0.41 eV (46% of the mean size) in rev-vdW-DF2, 0.50 (55%) in r²SCAN+rVV10, 0.35 (39%) in optB88-vdW and 0.16 (18%) in RPBE. On average rev-vdW-DF2 put the 7 from the gas 0.56 eV (77%) too low, the 5 splittings on the surface 0.29 eV (31%) too low and the 3 recombinations 0.28 eV (22%) too high. In rev-vdW-DF2, 29 differences between them of over 0.2 eV (0.87 on average) were 58% off, and 86% had the right sign. So rev-vdW-DF2 missed our pass mark (0.2 eV and 25%, with differences under 50% off and 85% right in sign). RPBE met it. Trends between faces are barely tested. No measured case had a halogen, a precursor or a large ligand, or was on Mo or a silicide. That check is of clean faces. Among spectators only two values were checked, water's binding among O on Ru and CO's barrier to burning among O on Rh (with 0.44 of a layer, against the measured 0.5), and the mean absolute error was 0.18 eV (20% of the mean size) in rev-vdW-DF2, 0.33 (37%) in r²SCAN+rVV10, 0.18 (21%) in optB88-vdW and 0.27 (30%) in RPBE. These are too few for a pass."], "members": [{"member": "none", "rev-vdW-DF2": 0.3, "r²SCAN+rVV10": 0.4, "optB88-vdW": 0.27, "RPBE": 0.35}, {"member": "Si*, 14 in the cell, or 14.4 a nm²", "note": "Its own record lists doubts.", "rev-vdW-DF2": 0.38, "r²SCAN+rVV10": 0.52, "optB88-vdW": 0.36, "RPBE": 0.62}], "agreement": {"margin": 0.05, "all methods but RPBE": {"on_each_member's_sign": {"agree": 2, "disagree": 0}, "on_each_pair's_order": {"agree": 1, "disagree": 0}}, "all methods": {"on_each_member's_sign": {"agree": 2, "disagree": 0}, "on_each_pair's_order": {"agree": 1, "disagree": 0}}, "r²SCAN+rVV10 against rev-vdW-DF2": {"on_each_member's_sign": {"agree": 2, "disagree": 0}, "on_each_pair's_order": {"agree": 1, "disagree": 0}, "mean_difference": 0.12, "mean_absolute_difference_as_percent_of_the_mean_size": 35.3, "mean_absolute_difference_in_changes_between_members_as_percent_of_their_mean_size": 50.0}, "optB88-vdW against rev-vdW-DF2": {"on_each_member's_sign": {"agree": 2, "disagree": 0}, "on_each_pair's_order": {"agree": 1, "disagree": 0}, "mean_difference": -0.025, "mean_absolute_difference_as_percent_of_the_mean_size": 7.4, "mean_absolute_difference_in_changes_between_members_as_percent_of_their_mean_size": 12.5}, "RPBE against rev-vdW-DF2": {"on_each_member's_sign": {"agree": 2, "disagree": 0}, "on_each_pair's_order": {"agree": 1, "disagree": 0}, "mean_difference": 0.145, "mean_absolute_difference_as_percent_of_the_mean_size": 42.6, "mean_absolute_difference_in_changes_between_members_as_percent_of_their_mean_size": 237.5}}}]}